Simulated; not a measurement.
{"formula": "AuRhSnS3", "space_group": "Cmcm", "property": "orbital make-up of the electronic states", "method": {"name": "r²SCAN, with Löwdin's projections of the states", "program": "our DFT code", "known_error": "In our tests on 61 crystals, our DFT code and VASP agreed within 0.05 eV on a centre and 1 point on a share nine times in ten, but another choice of orbitals often changes a share by 10 to 60% of itself, and typically moves a centre by 0.1 eV, or by 0.3 for an early metal's d and 0.7 for a metal's p."}, "notes": ["Our DFT code projects the states on free atoms' orbitals, made orthogonal by Löwdin's method, and our own script averages over energy, so counts and shares are approximate.", "A shell's centre is the mean energy of the middle 80% of its filled states, over all its element's atoms, and its marks are the means around their 10% and 90% points. Its count includes its share of the bonds, so a formally empty shell has one too.", "Energies are from the Fermi level, and states are counted down to −12 eV, or −17 for Sn 5s, Sn 5p and S 3p. A shell may have gaps between its marks, so its centre is a mean and needn't be a level. Weight in a distant band can pull a mark far out, and the centre too.", "Densities of states are of both spins, and are converged to about 5%, except beside narrow peaks and in dips. Those at the Fermi level are averaged over about 0.1 eV, so beside a steep edge they take in its tail.", "The rest of the states lies in shells that aren't named, such as most elements' outer s, or in no orbital, as between the atoms. Most metals' empty p shells aren't projected on, so their neighbours' counts and shares take in part of that weight.", "These states are calculated without spin–orbit coupling, which would split Au 5d and Sn 5p."], "values": {"filled_shells": {"Au 5d": {"electrons_per_atom": 9.6, "centre_eV": -4.09, "lower_mark_eV": -5.6, "upper_mark_eV": -2.2}, "Rh 4d": {"electrons_per_atom": 7.8, "centre_eV": -2.96, "lower_mark_eV": -5.6, "upper_mark_eV": -1.0}, "Sn 5s": {"electrons_per_atom": 1.5, "centre_eV": -6.94, "lower_mark_eV": -11.1, "upper_mark_eV": -1.6}, "Sn 5p": {"electrons_per_atom": 2.1, "centre_eV": null, "lower_mark_eV": null, "upper_mark_eV": -0.8}, "S 3p": {"electrons_per_atom": 4.5, "centre_eV": -3.81, "lower_mark_eV": -6.5, "upper_mark_eV": -1.0}}, "states_at_the_fermi_level_per_eV_per_atom": 0.29, "mean_states_per_eV_per_atom_in_ranges_from_the_fermi_level": {"−1.5 to 0 eV": 0.58, "−0.3 to 0 eV": 0.43, "0 to 0.3 eV": 0.2, "0 to 1.5 eV": 0.23}, "shares_at_the_fermi_level_percent": {"S 3p": 44, "Rh 4d": 20, "Sn 5p": 12, "Au 5d": 11, "Sn 5s": 5, "the rest": 9}, "states_at_the_fermi_level_per_eV_per_atom_of_its_element": {"Au 5d": 0.19, "Rh 4d": 0.34, "Sn 5s": 0.084, "Sn 5p": 0.2, "S 3p": 0.25}}, "structure": {"cell": {"a": 3.596, "b": 14.917, "c": 9.133}, "sites": [["Au", "4c", 0, 0.3077, 0.25], ["Rh", "4a", 0, 0, 0], ["Sn", "4c", 0, 0.6686, 0.25], ["S", "4c", 0, 0.0435, 0.25], ["S", "8f", 0, 0.3953, 0.0249]], "relaxed_in": "r²SCAN", "starting_structure": "a calculated one from the Open Quantum Materials Database"}, "ground_state": {"method": "r²SCAN", "program": "our DFT code", "energy_above_hull_meV_per_atom": 88, "magnetic_order": "none"}, "notes_on_the_results": {"notes": ["Part of Sn 5p lies far down, among the s bands, which pull its lower mark down to −12.7 eV, and can pull its centre too, which comes out at −4.66 eV, so neither is given as a value.", "Within 1.5 eV of the Fermi level the density of states, per eV and atom and averaged over about 0.1 eV, is highest (0.84) at −1.15 eV. Within 1.5 eV of the Fermi level it is lowest (0.14) at +0.45 eV."]}, "run_times": {"this_property": ["Our DFT code, r²SCAN single point with density of states (12 atoms, 400 k-points, 2,888-point k-mesh for the density of states): 58 s on 16 vCPUs (AMD EPYC)."]}}